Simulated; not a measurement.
{"title": "Diffusion of Si through NbC, by Nb vacancies", "series": ["Guests in NbC, on the Nb site", "Si in conducting carbides, on a metal's site"], "method": "Plane-wave PAW DFT in our DFT code, in a neutral periodic cell of the ideal crystal, of fixed size, at 0 K, with no zero-point energy or spin–orbit coupling. The learned potential PET-OMat-S 1.0 proposed starting structures, and gives none of the values. r²SCAN relaxed them with quicker settings: a 2×2×2 k-mesh, a smearing of 0.2 eV, coarser grids, larger cores for a host's late metals, and plane waves that fade out around 390 eV. r²SCAN's energies are single points at those structures, on a 5×5×5 mesh (interpolated from a coarser one) with that cutoff at 390 eV and a search for lower electronic and magnetic states, and are extrapolated from a smearing of 0.1 eV to none. PBEsol, RPBE and optB86b-vdW gave single points on the coarse mesh, with spin only where r²SCAN has moments and with those structures stretched to each one's own lattice, and take r²SCAN's correction for the mesh. HSE06 did likewise at r²SCAN's lattice, for r²SCAN's lowest form and highest saddle alone, though a hybrid on so coarse a mesh is unreliable in a conductor.", "search": "The potential found 23 forms and tried 117 paths between them. r²SCAN then made 17 relaxations, screened the saddles that could matter by single points, and made 13 climbing-image elastic bands, from bent starts. No saddle's vibrations were calculated. The search allows one vacancy, within 5.8 Å of the guest, and at most one host atom on a wrong site, so it leaves out clusters of vacancies. This is diffusion through the perfect lattice, while in a real film grain boundaries are often much faster.", "definitions": "The migration barrier is the highest saddle of the lowest path found on which the guest can travel without end, over the defect's lowest form. The pair has to travel as a whole, so the vacancy must also get round the guest, or leave it and come back. A binding energy is positive where the two attract. The activation energies are the highest saddle over the lone guest on its site, with and without the cost of making the vacancy, and hold at low temperature while few guests are paired. But where a vacancy costs less than the binding energy, most guests on these sites are paired in equilibrium, so the one with equilibrium vacancies counts from the pair, and equals the migration barrier. Clusters aren't allowed for. A guest that prefers another sort of site has to pay that difference too. A removed host atom goes to a reservoir at either of two limits. Each is where the host meets that pure element (body-centred cubic Nb; diamond) or, if that comes first, where the other element's vacancies cost nothing. Each method has its own limits, which are named as in r²SCAN. These are outer bounds, which ignore antisites, the host's other compounds and any that the guest would form. A relaxation volume is by how much the defect would swell a free crystal, and directions are on the conventional cell's three axes.", "known_errors": "Against measurements, the main method's activation energies with equilibrium vacancies, taken at a pure element's chemical potential or midway between the two and not at these records' narrower limits, were 51% off on average (2.25 eV, and at worst 101% too high, for Mo in MoSi₂) for 10 cases in TiC, ZrC, NbC, NiAl, MoSi₂, TiSi₂, CoSi₂ and TiN, and 9 were too high. That misses our mark for the values. The other functionals erred alike. The cell's size and the search's limits explain a part. The rest, which wasn't tested, is probably that real samples are off stoichiometry, and diffuse by clusters of defects or along boundaries. So diffusion in a real film may be many decades faster. The barrier wasn't checked apart from the other terms. In tests, a final mesh 1.6 times as dense moved 9 barriers by 0.01 eV on average (0.4% of their size, and 0.03 eV at most), and 21 vacancies' formation energies by 0.03 eV on average (1.4% of their size, and 0.13 eV at most). Cells of twice the size moved 14 barriers by 0.09 eV on average (3.0% of their size, and 0.39 eV at most), and 12 vacancies' formation energies by 0.07 eV on average (2.3% of their size, and 0.29 eV at most). VASP in our DFT code's place moved 7 barriers by 0.01 eV on average (0.3% of their size, and 0.02 eV at most), and 4 vacancies' formation energies by 0.01 eV on average (0.3% of their size, and 0.02 eV at most). The search can miss a lower path or form. Of 53 routes that a test searched again, twice as hard and with other potentials, 4 ended with a saddle or a resting form over 0.1 eV lower, and 2 with one that much higher, by up to 23% of the barrier. Binding energies are less sure in proportion. The denser mesh moved 7 of them by 0.03 eV on average (9% of their size, and 0.06 eV at most), and the larger cells moved 10 by 0.04 eV (10%, and 0.14 eV at most).", "host": {"name": "NbC", "structure": "rock salt", "space_group": "Fm-3m (225)", "r²SCAN lattice constants, Å": [4.482, 4.482, 4.482], "r²SCAN bulk modulus, GPa": 311, "supercell": "128 sites, at least 12.68 Å from their images", "formation energy, eV per atom": {"r²SCAN": -0.69, "PBEsol": -0.63, "RPBE": -0.61, "optB86b-vdW": -0.65}, "r²SCAN mean Bader charges, e": {"Nb": 1.85, "C": -1.85}, "r²SCAN chemical potentials, in eV from the pure elements'": {"Nb-rich (where C vacancies cost nothing)": {"Nb": -1.32, "C": -0.06}, "C-rich": {"Nb": -1.38, "C": 0.0}}}, "values": {"migration barrier, eV": {"r²SCAN": 3.91, "PBEsol": 3.89, "RPBE": 3.69, "optB86b-vdW": 3.95, "HSE06": 3.7}, "vacancy's formation energy, eV": {"against pure Nb": {"r²SCAN": 4.43, "PBEsol": 4.94, "RPBE": 4.22, "optB86b-vdW": 4.68}, "Nb-rich (where C vacancies cost nothing)": {"r²SCAN": 3.11, "optB86b-vdW": 3.5}, "C-rich": {"r²SCAN": 3.04, "optB86b-vdW": 3.38}}, "activation energy with equilibrium vacancies, eV": {"Nb-rich (where C vacancies cost nothing)": {"r²SCAN": 6.89, "optB86b-vdW": 7.44}, "C-rich": {"r²SCAN": 6.82, "optB86b-vdW": 7.31}}, "binding energy of the lowest pair, eV": {"r²SCAN": 0.13, "PBEsol": 0.01, "RPBE": 0.04, "optB86b-vdW": 0.02}, "activation energy at a fixed concentration of vacancies, eV": {"r²SCAN": 3.78, "PBEsol": 3.87, "RPBE": 3.65, "optB86b-vdW": 3.94}, "r²SCAN binding energy of a pair 5.49 Å apart, partly with the quicker settings, eV": -0.09, "the path's highest hop that moves the guest": {"in which": "the guest moves 2.01 Å", "its top over the lowest pair, eV": {"r²SCAN": 1.1, "PBEsol": 1.52, "RPBE": 1.23, "optB86b-vdW": 1.35}}, "directions": "That barrier is for travel in all three dimensions.", "agreement": "r²SCAN, PBEsol, RPBE and optB86b-vdW put the migration barrier from 3.69 to 3.95 eV, a spread of 7% of r²SCAN's value."}, "rates": {"about": "Each is log₁₀ of a rate in s⁻¹, as ν exp(−E/kT) with that functional's energy. ν is 3.9 THz, the frequency in a sine-shaped well of the limiting hop's r²SCAN height, length and mass. That leaves out the entropy and the number of equivalent hops, which can add two or more decades, and an error of 0.1 eV is 0.75 decades at 400 °C.", "one pair's passages over the highest saddle": {"100 °C": {"r²SCAN": -40.2, "PBEsol": -39.9, "RPBE": -37.2, "optB86b-vdW": -40.8}, "400 °C": {"r²SCAN": -16.7, "PBEsol": -16.5, "RPBE": -15.0, "optB86b-vdW": -17.0}, "800 °C": {"r²SCAN": -5.8, "PBEsol": -5.7, "RPBE": -4.7, "optB86b-vdW": -6.0}}}, "the lowest form, in r²SCAN": {"form": "The guest is on a site of Nb, 0.04 Å from its centre. Empty site: Nb (4.5 Å from the guest).", "guest's nearest atoms' distances, Å": {"C": [1.95, 2.07, 2.11, 2.15, 2.15, 2.2]}, "guest's Bader charge, e": 2.55, "guest's Bader volume, Å³": 5.0, "guest's moment, μB": 0.0, "relaxation volume, Å³": -6.5, "atoms around the guest (x y z from it, Å)": "C 1.95 0.00 -0.03; C -2.07 0.00 -0.03; C -0.02 0.00 2.11; C -0.02 2.15 -0.03; C -0.02 -2.15 -0.03; C -0.02 0.00 -2.20; Nb -0.02 2.23 2.20; Nb -0.02 -2.24 2.20; Nb -2.28 0.01 2.20; Nb 2.30 -0.01 2.18; Nb 0.00 -2.23 -2.27; Nb -0.01 2.23 -2.27; Nb -2.27 -2.24 -0.03; Nb -2.27 2.23 -0.02; Nb 2.30 2.21 -0.04; Nb 2.30 -2.22 -0.03; Nb -2.26 0.00 -2.27; Nb 2.29 0.00 -2.26"}, "the highest saddle, in r²SCAN": {"on a hop in which": "an atom of Nb moves 3.14 Å and an atom of C moves 1.2 Å", "guest's nearest atoms' distances, Å": {"C": [1.85, 1.86, 1.86, 1.88]}, "guest's Bader charge, e": 2.85, "guest's Bader volume, Å³": 3.9, "guest's moment, μB": 0.0, "relaxation volume, Å³": -1.0, "atoms around the guest (x y z from it, Å)": "C -0.36 0.37 -1.78; C 1.74 0.47 0.45; C -1.19 0.89 1.11; C -0.37 -1.80 0.39; C -2.45 0.37 0.47; C -0.46 0.50 2.46; Nb 1.94 0.45 -1.89; Nb -0.36 -1.95 -1.91; Nb 1.95 -1.91 0.43; Nb 0.33 2.39 1.53; C 1.88 -1.86 -1.83; Nb -2.65 0.40 -1.84; Nb -0.32 2.65 -1.92; Nb -0.37 -1.87 2.70; Nb -2.68 -1.94 0.42; Nb 1.92 0.36 2.71"}, "path": {"about": "Energies here are r²SCAN's with the quicker settings, over form A, which is the lowest with the final ones. These hops can be repeated without end, and each round advances the guest by 2.24 Å along [0 0 1] on average.", "forms": {"A": {"energy, eV": 0.0, "form": "The guest is on a site of Nb, 0.04 Å from its centre. Empty site: Nb (4.5 Å from the guest)."}, "B": {"energy, eV": 0.33, "form": "The guest is on a site of Nb, 0.58 Å from its centre. Empty site: Nb (2.6 Å from the guest)."}, "C": {"energy, eV": 0.73, "form": "The guest is on a site of Nb, 0.66 Å from its centre. Empty or shared sites: C (2.6 Å from the guest), Nb (3.2 Å from the guest). An atom of C (1.8 Å from the guest) lies off the sites, 1.56 Å from an atom of C."}, "D": {"energy, eV": 0.98, "form": "The guest is on a site of Nb, 0.54 Å from its centre. Empty or shared sites: C (2.6 Å from the guest), Nb (3.6 Å from the guest). An atom of C (1.9 Å from the guest) lies off the sites, 1.39 Å from an atom of C."}}, "hops": [{"from": "B", "to": "B", "in which": "the guest moves 2.01 Å", "top, eV": 0.99}, {"from": "B", "to": "C", "in which": "an atom of C moves 1.92 Å", "top, eV": 1.6}, {"from": "C", "to": "D", "in which": "an atom of Nb moves 3.14 Å and an atom of C moves 1.2 Å", "top, eV": 3.71}, {"from": "D", "to": "D", "in which": "an atom of C moves 0.8 Å", "top, eV": 1.19}, {"from": "D", "to": "C", "in which": "an atom of Nb moves 3.14 Å and an atom of C moves 1.2 Å", "top, eV": 3.71}, {"from": "C", "to": "B", "in which": "an atom of C moves 1.92 Å", "top, eV": 1.6}]}, "notes_on_the_results": {"doubts": ["In PBEsol and RPBE, unlike r²SCAN, this ideal crystal would gain by forming vacancies or its elements at any chemical potentials, so they have no values at the limits. In PBEsol that may come only from a slight distortion of the perfect supercell."]}, "run_times": ["r²SCAN relaxation of the perfect supercell, in our DFT code (128 atoms): 99 s on 16 vCPUs (AMD EPYC).", "r²SCAN single points at the full cutoff, on the fine mesh with a search for lower electronic states, and on the coarse mesh, in our DFT code, 7 runs (127 to 128 atoms): 422 to 1,014 s each on 16 vCPUs (AMD EPYC, AMD EPYC 9755, Intel Xeon).", "single points in PBEsol, RPBE, optB86b-vdW, in our DFT code, 4 runs (127 to 128 atoms): 96 to 652 s each on 8 vCPUs (AMD EPYC, Intel Xeon).", "relaxations of a reference crystal or molecule in each functional, in our DFT code, 8 runs (1 to 8 atoms): 4 to 12 s each on 8 vCPUs (AMD EPYC).", "a search for forms and paths with the learned potential PET-OMat-S 1.0, which only proposes structures (127 atoms): 1,331 s on 8 vCPUs (AMD EPYC).", "a stretch of the search for the lowest path, which is many r²SCAN relaxations and elastic bands, in our DFT code, 4 runs (127 atoms): 52 to 2,884 s each on 16 vCPUs (Intel Xeon).", "single points in HSE06, in our DFT code (127 atoms): 48 s on one H100.", "a search for single sites' forms with the learned potential PET-OMat-S 1.0, which only proposes structures, 2 runs (127 to 128 atoms): 93 to 439 s each on 4 vCPUs (AMD EPYC).", "r²SCAN relaxations of one site, in our DFT code, 2 runs (127 to 128 atoms): 141 to 807 s each on 8 vCPUs (AMD EPYC, Intel Xeon)."]}